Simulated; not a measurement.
{"formula": "NdCoSi2", "space_group": "Cmcm", "property": "plasma frequency and Fermi velocity", "method": {"name": "r²SCAN", "program": "Our DFT code and BoltzTraP2 26.3.1", "known_error": "In our tests on 28 metals, its plasma frequencies missed the measured ones by 13% in the median and were mostly too high, most of all in the magnets Fe and FeSn, at 1.7 and 2.6 times the measured."}, "notes": ["BoltzTraP2 interpolated the bands from 643 irreducible k-points. The sums over the Fermi surface are at 300 K, without spin–orbit coupling. The plasma frequency is Drude's, unscreened. All electrons are taken to have one mean free path λ, which isn't calculated. Correlations that make electrons heavier are left out.", "The remaining notes are on the crystal's structure and ground state.", "Nd is calculated as trivalent, with its 4f electrons held in the core, so their moment and levels are left out. Its PAW file is pslibrary's, regenerated with an added f projector that was set by agreement with VASP."], "values": {"plasma_frequency_eV": 4.4, "rms_fermi_velocity_1e5_m_per_s": 5.27, "resistivity_times_mean_free_path_1e-16_ohm_m2": 13.7, "lowest_plasma_frequency_eV": 2.62, "highest_plasma_frequency_eV": 5.41, "resistivity_times_mean_free_path_along_best_axis_1e-16_ohm_m2": 9.29, "resistivity_times_mean_free_path_along_worst_axis_1e-16_ohm_m2": 36.8}, "structure": {"cell": {"a": 4.154, "b": 16.311, "c": 4.044}, "sites": [["Nd", "4c", 0, 0.1079, 0.25], ["Co", "4c", 0, 0.3183, 0.25], ["Si", "4c", 0, 0.4559, 0.25], ["Si", "4c", 0, 0.75, 0.25]], "relaxed_in": "r²SCAN", "starting_structure": "a calculated one from the Materials Project"}, "ground_state": {"method": "r²SCAN", "program": "our DFT code", "energy_above_hull_meV_per_atom": 0, "magnetic_order_without_4f_moments": "none"}, "notes_on_the_results": {"notes": ["The plasma frequency is 5.41 eV along c, 4.69 along a and 2.62 along b, with a root mean square of 4.40. On their own k-mesh, these sums have 0.46 states per eV and atom at the Fermi level.", "The resistivity times λ is 9.29 × 10⁻¹⁶ Ω m² along c, 11.9 along a and 36.8 along b, with a harmonic mean of 13.7."]}, "run_times": {"this_property": ["Our DFT code, r²SCAN single point with band energies (8 atoms, 320 k-points, bands at 102 k-points): 16 s on 4 vCPUs (AMD EPYC).", "Our DFT code, r²SCAN single point with band energies, 4 runs (8 atoms, 320 k-points): from 8 s (bands at 258 k-points) to 15 s (bands at 320 k-points) on 16 vCPUs (AMD EPYC), summing to 47 s.", "BoltzTraP2, band interpolation and Boltzmann transport, 3 runs (8 atoms, 6 bands): from 4 s (102 irreducible k-points) to 4 s (643 irreducible k-points) on 4 vCPUs (AMD EPYC), summing to 12 s.", "Together these used 14 vCPU-minutes."]}}